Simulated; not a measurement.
{"formula": "PuBrF2", "space_group": "Cmcm", "property": "band gap", "method": {"name": "HSE06, without phonons or spin–orbit coupling", "program": "dft", "known_error": "We have no test on such magnets, and in our tests on four magnetic dioxides of actinides HSE06 missed the measured gap by 0.3 eV on average."}, "notes": ["The least direct gap is taken within one spin.", "HSE06's band edges were sought on its k-mesh, at points where the ground state's bands lie at or near their edges, and where its own levels pointed to a narrower gap. So a place that symmetry doesn't fix is usually taken from those bands, and is only rough.", "Spin–orbit coupling, which is left out, splits a partly filled f shell, and may change this gap markedly.", "Coordinates of k are in the reciprocal axes of the conventional cell.", "The remaining notes are on the crystal's structure and ground state.", "A partly filled 5f shell has several states in r²SCAN, and a calculation can end in one that is up to 0.1 eV per atom above the lowest, with another gap and another ranking of the magnetic orders.", "r²SCAN puts the filled 5f levels of plutonium too high and the empty ones too low, so the real gap may be much wider than r²SCAN's, as it was by 1.5 to 2 eV in our tests of three dioxides.", "r²SCAN can choose the wrong magnetic order, or give one to a crystal that really has none."], "caution": "The crystal's structure or ground state is in some doubt; see the notes after the results.", "values": {"band_gap_eV": 3.35, "gap_type": "indirect", "valence_top_at": "zone-boundary point k = (0, 1, 0.5)", "conduction_bottom_at": "Γ", "least_direct_gap_eV": 3.46, "least_direct_gap_at": "near k = (0.13, 0.29, 0.25)", "band_gap_with_spin_orbit_eV": null}, "structure": {"cell": {"a": 3.963, "b": 10.802, "c": 7.172}, "sites": [["Pu", "4c", 0, 0.2306, 0.25], ["Br", "4c", 0, 0.9529, 0.25], ["F", "8f", 0, 0.3106, 0.5699]], "relaxed_in": "r²SCAN", "starting_structure": "a calculated one from the Alexandria database"}, "ground_state": {"method": "r²SCAN", "program": "dft", "energy_above_hull_meV_per_atom": 17, "band_gap_eV": 0.66, "band_gap_with_spin_orbit_eV": 0.56, "magnetic_order": "ferromagnetic", "kind_of_order_is_decided_in_this_method": false}, "notes_on_the_results": {"notes": ["Both edges belong to the majority spin.", "HSE06 with spin–orbit coupling isn't set up here for magnets. The change that the coupling makes in r²SCAN would leave a gap of 3.26 eV, but what it does to this partly filled shell there needn't hold in HSE06.", "The remaining notes are on the crystal's structure and ground state.", "The ground state's moments on plutonium are the spins alone, without the orbital moments that spin–orbit coupling brings. The real moments on plutonium, and their order, may be quite different, or they may vanish.", "The magnetic order is undecided, since an order that lay near or below parallel spins in rougher runs has no final run on this structure.", "A distortion to a lower symmetry shifts atoms by up to 0.08 Å, which is averaged out in the structure that is given."]}, "run_times": {"this_property": ["HSE06 single point with band energies, 2 runs (8 atoms, 48 k-points, bands at 7 k-points, spin-polarised): 1.9 to 2.5 min each on 16 vCPUs (AMD EPYC).", "PBEsol+U single point, 3 runs (8 atoms, 24 k-points, spin-polarised): 17 to 58 s each on 4 vCPUs (Intel Xeon), summing to 1.7 min.", "PBEsol+U search for the lowest filling of the orbitals (8 atoms, 24 k-points, spin-polarised, light settings): 1.9 min on 4 vCPUs (Intel Xeon).", "Together these used 85 vCPU-minutes."]}}